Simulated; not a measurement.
{"formula": "GeSiAsP", "space_group": "P3m1", "property": "spin–orbit splittings at the band edges", "method": {"name": "r²SCAN with spin–orbit coupling", "program": "dft", "known_error": "In our tests on 11 semiconductors with no atom heavier than tellurium, r²SCAN's split-off energies were typically 5% under the measured ones (in Carrier and Wei, arXiv:cond-mat/0403409), while its gaps are usually too narrow, and its spin splittings have had only one test against measurement (Sakano et al., arXiv:1205.3005)."}, "notes": ["The bands, and so the gap, were made self-consistent with spin–orbit coupling, with no atom moved."], "caution": "Some of these results are doubtful; see the notes after them.", "values": {"r²SCAN_gap_without_the_coupling_eV": 0.38, "r²SCAN_gap_with_the_coupling_eV": 0.37, "valence_top_at": "A", "conduction_bottom_at": "L", "valence_spin_splitting_meV": 0, "valence_spin_splitting_coefficient_α_eV_Å": 0.08, "conduction_spin_splitting_meV": 0, "conduction_spin_splitting_coefficient_α_eV_Å": 0.08}, "structure": {"cell": {"a": 3.648, "c": 7.765}, "sites": [["Ge", "1a", 0, 0, 0], ["Si", "1a", 0, 0, 0.3059], ["As", "1b", "1/3", "2/3", 0.8506], ["P", "1c", "2/3", "1/3", 0.4272]], "relaxed_in": "r²SCAN+rVV10", "starting_structure": "a calculated one from the Alexandria database"}, "ground_state": {"method": "r²SCAN+rVV10", "program": "dft", "energy_above_hull_meV_per_atom": 53, "magnetic_order": "none"}, "notes_on_the_results": {"notes": ["r²SCAN's gap with the coupling, 0.37 eV, is well under HSE06's with spin–orbit coupling, 0.71, which can make the spin splittings many times too large.", "Without the coupling, neither edge is a threefold level that lies clear of the other bands, so no split-off energy is given.", "Spins at the valence edge: the band's two branches lie within 1 meV of each other. Near A they part by 2αk, with a linear coefficient α of 0.08 eV Å across [0 0 1] and next to nothing along it. The spins circle round the point at right angles to k, in Rashba's pattern. Their component along any one axis makes up at most 50% of their squared length, with each direction of k weighted by its splitting squared. Rashba's pattern makes up 100% of the spins' squared length, with the same weights.", "Spins at the conduction edge: the band's two branches lie within 1 meV of each other. Near L they part by 2αk, with a linear coefficient α of 0.08 eV Å roughly along [2 1 0], 0.06 along [0 1 0], and next to nothing at right angles to both. The spins mix Rashba's pattern with Dresselhaus's. Their component along any one axis makes up at most 64% of their squared length, with each direction of k weighted by its splitting squared. The points that are equivalent to it, or nearly, have other axes, and over them all the share is 35%. Rashba's pattern makes up 42% of the spins' squared length, with the same weights.", "The remaining notes are on the crystal's structure and ground state.", "In r²SCAN+rVV10, a gap as narrow as this crystal's is often half the real one, or less."]}, "run_times": {"this_property": ["r²SCAN single point, 2 runs (4 atoms): 5 s (144 k-points) and 6 s (500 k-points) on 4 vCPUs (AMD EPYC).", "r²SCAN single point with band energies, 3 runs (4 atoms, 243 k-points): from 5 s (bands at 9 k-points) to 9 s (bands at 192 k-points) on 4 vCPUs (AMD EPYC), summing to 21 s.", "r²SCAN+SOC single point with band energies (4 atoms, 243 k-points, with a search for the band edges over many further k-points): 9 s on 16 vCPUs (AMD EPYC).", "Together these used 4.5 vCPU-minutes."]}}